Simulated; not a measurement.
{"formula": "C6H4BClF3NO2", "space_group": "C2/c", "property": "Bader charges", "method": {"name": "r²SCAN+rVV10, with Bader's analysis of the density", "program": "our DFT code", "known_error": "In our tests on over 100 crystals, our DFT code's and VASP's mean charges of an element differed by 0.01 e in the median, and by about 0.3 e at most, in perchlorates, where our DFT code's match a calculation with all the electrons."}, "notes": ["Sites are numbered by element in the order of the structure's list, and are given only where an element's atoms differ by 0.05 e or more.", "A Bader charge is not an oxidation state: in a salt it's usually smaller, and in an alloy it also counts how the atoms share the space.", "Our own script averages the atoms' charges, and gives any maximum of the density on a bond between two like atoms of a non-metal or metalloid to those atoms.", "The remaining notes are on the crystal's structure and ground state.", "In a crystal of molecules, the gap in r²SCAN+rVV10 was typically 35 to 45% narrower than by G₀W₀ in our tests."], "values": {"mean_charges_e": {"C": 0.44, "H": 0.38, "B": 2.31, "O": -1.45, "N": -1.31, "Cl": -0.22, "F": -0.67}, "charges_of_unlike_sites_e": {"C1": 1.85, "C2": 0.0, "C3": 0.58, "C4": -0.54, "C5": 0.69, "C6": 0.05, "H1": 0.12, "H2": 0.65, "H3": 0.64, "H4": 0.1}, "mean_basin_volumes_Å3": {"C": 9.0, "H": 3.9, "B": 1.9, "O": 18.9, "N": 15.2, "Cl": 30.8, "F": 14.4}}, "structure": {"cell": {"a": 22.692, "b": 7.721, "c": 9.295, "beta": 93.55}, "sites": [["C", "8f", 0.0336, 0.2392, 0.071], ["C", "8f", 0.0891, 0.1775, 0.1519], ["C", "8f", 0.095, 0.0016, 0.1806], ["C", "8f", 0.1318, 0.2944, 0.208], ["C", "8f", 0.1784, 0.0485, 0.3232], ["C", "8f", 0.1778, 0.2249, 0.2964], ["H", "8f", 0.0629, 0.092, 0.638], ["H", "8f", 0.1255, 0.4914, 0.473], ["H", "8f", 0.1407, 0.28, 0.7963], ["H", "8f", 0.2115, 0.3071, 0.3476], ["B", "8f", 0.131, 0.4992, 0.1871], ["O", "8f", 0.1243, 0.4185, 0.5592], ["O", "8f", 0.1402, 0.4086, 0.8114], ["N", "8f", 0.1393, 0.0622, 0.7655], ["Cl", "8f", 0.2321, 0.0385, 0.9431], ["F", "8f", 0.0123, 0.1329, 0.4068], ["F", "8f", 0.0179, 0.3973, 0.1135], ["F", "8f", 0.038, 0.2458, 0.9269]], "relaxed_in": "r²SCAN+rVV10", "starting_structure": "a measured one from the Crystallography Open Database"}, "ground_state": {"method": "r²SCAN+rVV10", "program": "our DFT code", "energy_above_hull_meV_per_atom": 339, "magnetic_order": "none"}, "notes_on_the_results": {"notes": ["The basins leave out 2% of the cell, where the density is under 0.001 electrons per bohr³.", "The remaining notes are on the crystal's structure and ground state.", "Its volume ends 7% smaller than in the measured structure from which it began. The calculation leaves out thermal and zero-point expansion."]}, "run_times": {"this_property": ["Our DFT code, r²SCAN+rVV10 single point with Bader charges (72 atoms, 50 k-points): 51 s on 16 vCPUs (Intel Xeon)."]}}